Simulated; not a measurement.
{"formula": "C14H11GdN2O11", "space_group": "P-1", "property": "electric field gradients and quadrupole couplings", "method": {"name": "r²SCAN+rVV10", "program": "dft", "known_error": "In our tests on 74 crystals, none a known magnet or with a U, 83 quadrupole couplings lay typically 10% from the measured ones, but small ones can be far off, and in four salts with nearly degenerate d orbitals Fe's Mössbauer splittings were mostly 1.6 to 3 times too large."}, "notes": ["The gradients are for atoms at rest. Vzz is the tensor's principal value of largest size. A coupling is the size of eQVzz/h, for the isotope's tabulated quadrupole moment Q (Stone, IAEA, INDC(NDS)-0833, 2021). A site's number counts its element's sites in the structure's order.", "Spin–orbit coupling is left out, which can move the gradients at and beside Gd. In our tests it moved some heavy elements' by next to nothing, and Bi's in Bi₂Se₃ by over half.", "The gradient at Gd is less sure than the known error says: in our tests on three metals, Gd's was 0.4 to 1.6 times the measured one.", "The gradients are those of the magnetic state, whose order, uneven filling of the orbitals or slight distortion can give a site a gradient or an asymmetry that the structure's symmetry forbids. Where it makes a site's atoms differ, the largest is given. An NQR line leaves out the hyperfine field of that order, which would split it.", "Our tests had no ²H, and no ¹⁴N in a molecule. Where water or a CH₃, NH₃ or NH₄ group turns, a measured coupling is an average, and can be far smaller.", "The remaining notes are on the crystal's structure and ground state.", "The gap in r²SCAN+rVV10 is typically 20 to 30% too narrow, by our tests.", "r²SCAN+rVV10 can choose the wrong magnetic order, or give one to a crystal that really has none."], "caution": "Some of these results are doubtful; see the notes after them.", "structure": {"cell": {"a": 8.966, "b": 9.215, "c": 9.16, "alpha": 85.79, "beta": 90.29, "gamma": 85.33}, "sites": [["N", "2i", 0.123, 0.1668, 0.1643], ["N", "2i", 0.1362, 0.8778, 0.7256], ["H", "2i", 0.0175, 0.6623, 0.5309], ["H", "2i", 0.1318, 0.4013, 0.4108], ["H", "2i", 0.3063, 0.2451, 0.6777], ["H", "2i", 0.312, 0.5049, 0.5393], ["H", "2i", 0.3227, 0.6727, 0.0634], ["H", "2i", 0.3216, 0.585, 0.3331], ["H", "2i", 0.4016, 0.386, 0.4454], ["H", "2i", 0.4173, 0.6467, 0.9272], ["H", "2i", 0.438, 0.0229, 0.5818], ["H", "2i", 0.4598, 0.883, 0.183], ["H", "2i", 0.4918, 0.1443, 0.1], ["Gd", "2i", 0.0911, 0.6294, 0.8528], ["C", "2i", 0.0577, 0.2676, 0.8263], ["C", "2i", 0.0551, 0.999, 0.7598], ["C", "2i", 0.1027, 0.0278, 0.206], ["C", "2i", 0.1198, 0.1336, 0.755], ["C", "2i", 0.221, 0.7782, 0.3031], ["C", "2i", 0.2265, 0.9235, 0.2222], ["C", "2i", 0.259, 0.2076, 0.1325], ["C", "2i", 0.2581, 0.1408, 0.6878], ["C", "2i", 0.2714, 0.3687, 0.0988], ["C", "2i", 0.2709, 0.8854, 0.6662], ["C", "2i", 0.3323, 0.0175, 0.6367], ["C", "2i", 0.3516, 0.7425, 0.6306], ["C", "2i", 0.3656, 0.9644, 0.1764], ["C", "2i", 0.3838, 0.1083, 0.131], ["O", "2i", 0.0345, 0.3708, 0.3817], ["O", "2i", 0.0406, 0.7478, 0.0776], ["O", "2i", 0.1153, 0.3841, 0.7881], ["O", "2i", 0.1347, 0.7587, 0.404], ["O", "2i", 0.1472, 0.4477, 0.0758], ["O", "2i", 0.2928, 0.6269, 0.6768], ["O", "2i", 0.3129, 0.459, 0.4451], ["O", "2i", 0.3229, 0.6788, 0.2632], ["O", "2i", 0.3225, 0.696, 0.9579], ["O", "2i", 0.3965, 0.4152, 0.0968], ["O", "2i", 0.4678, 0.7486, 0.5574]], "relaxed_in": "r²SCAN+rVV10", "starting_structure": "a measured one from the Crystallography Open Database"}, "values": {"sites": {"N1": {"Vzz_1e21_V_per_m2": -8.62, "asymmetry": 0.21, "Vzz_axis": "at 59° to its shortest bond (to C)", "isotope": "14N", "quadrupole_coupling_size_MHz": 4.26, "highest_NQR_line_MHz": 3.42}, "N2": {"Vzz_1e21_V_per_m2": -8.43, "asymmetry": 0.17, "Vzz_axis": "at 58° to its shortest bond (to C)", "isotope": "14N", "quadrupole_coupling_size_MHz": 4.17, "highest_NQR_line_MHz": 3.31}, "H1": {"Vzz_1e21_V_per_m2": 3.8, "asymmetry": 0.13, "isotope": "2H", "quadrupole_coupling_size_MHz": 0.263, "highest_NQR_line_MHz": 0.206}, "H2": {"Vzz_1e21_V_per_m2": 3.41, "asymmetry": 0.14, "isotope": "2H", "quadrupole_coupling_size_MHz": 0.236, "highest_NQR_line_MHz": 0.185}, "H3": {"Vzz_1e21_V_per_m2": 2.82, "asymmetry": 0.02, "isotope": "2H", "quadrupole_coupling_size_MHz": 0.195, "highest_NQR_line_MHz": 0.147}, "H4": {"Vzz_1e21_V_per_m2": 3.15, "asymmetry": 0.1, "isotope": "2H", "quadrupole_coupling_size_MHz": 0.218, "highest_NQR_line_MHz": 0.169}, "H5": {"Vzz_1e21_V_per_m2": 3.69, "asymmetry": 0.11, "isotope": "2H", "quadrupole_coupling_size_MHz": 0.255, "highest_NQR_line_MHz": 0.198}, "H6": {"Vzz_1e21_V_per_m2": 1.67, "asymmetry": 0.19, "isotope": "2H", "quadrupole_coupling_size_MHz": 0.116, "highest_NQR_line_MHz": 0.092}, "H7": {"Vzz_1e21_V_per_m2": 2.72, "asymmetry": 0.11, "isotope": "2H", "quadrupole_coupling_size_MHz": 0.188, "highest_NQR_line_MHz": 0.147}, "H8": {"Vzz_1e21_V_per_m2": 3.29, "asymmetry": 0.12, "isotope": "2H", "quadrupole_coupling_size_MHz": 0.228, "highest_NQR_line_MHz": 0.177}, "H9": {"Vzz_1e21_V_per_m2": 2.94, "asymmetry": 0.03, "isotope": "2H", "quadrupole_coupling_size_MHz": 0.203, "highest_NQR_line_MHz": 0.154}, "H10": {"Vzz_1e21_V_per_m2": 2.85, "asymmetry": 0.04, "isotope": "2H", "quadrupole_coupling_size_MHz": 0.197, "highest_NQR_line_MHz": 0.15}, "H11": {"Vzz_1e21_V_per_m2": 2.77, "asymmetry": 0.04, "isotope": "2H", "quadrupole_coupling_size_MHz": 0.191, "highest_NQR_line_MHz": 0.145}, "Gd": {"Vzz_1e21_V_per_m2": 6.6, "asymmetry": 0.4, "isotope": "155Gd", "quadrupole_coupling_size_MHz": 203, "highest_NQR_line_MHz": 104}, "C1": {"Vzz_1e21_V_per_m2": 3.42, "asymmetry": 0.24}, "C2": {"Vzz_1e21_V_per_m2": 2.38, "asymmetry": 0.65}, "C3": {"Vzz_1e21_V_per_m2": 2.33, "asymmetry": 0.61}, "C4": {"Vzz_1e21_V_per_m2": 2.71, "asymmetry": 0.33}, "C5": {"Vzz_1e21_V_per_m2": 3.55, "asymmetry": 0.71}, "C6": {"Vzz_1e21_V_per_m2": 2.41, "asymmetry": 0.43}, "C7": {"Vzz_1e21_V_per_m2": 2.61, "asymmetry": 0.73}, "C8": {"Vzz_1e21_V_per_m2": 4.05, "asymmetry": 0.11}, "C9": {"Vzz_1e21_V_per_m2": 3.49, "asymmetry": 0.42}, "C10": {"Vzz_1e21_V_per_m2": 2.7, "asymmetry": 0.73}, "C11": {"Vzz_1e21_V_per_m2": 3.47, "asymmetry": 0.08}, "C12": {"Vzz_1e21_V_per_m2": 3.57, "asymmetry": 0.29}, "C13": {"Vzz_1e21_V_per_m2": 3.83, "asymmetry": 0.11}, "C14": {"Vzz_1e21_V_per_m2": 3.44, "asymmetry": 0.09}, "O1": {"Vzz_1e21_V_per_m2": -14.6, "asymmetry": 0.69, "isotope": "17O", "quadrupole_coupling_size_MHz": 9.04, "highest_NQR_line_MHz": 2.52}, "O2": {"Vzz_1e21_V_per_m2": -12.9, "asymmetry": 0.62, "isotope": "17O", "quadrupole_coupling_size_MHz": 8.01, "highest_NQR_line_MHz": 2.26}, "O3": {"Vzz_1e21_V_per_m2": -12.9, "asymmetry": 0.57, "isotope": "17O", "quadrupole_coupling_size_MHz": 7.97, "highest_NQR_line_MHz": 2.26}, "O4": {"Vzz_1e21_V_per_m2": -14.7, "asymmetry": 0.19, "isotope": "17O", "quadrupole_coupling_size_MHz": 9.09, "highest_NQR_line_MHz": 2.71}, "O5": {"Vzz_1e21_V_per_m2": -11.7, "asymmetry": 0.95, "isotope": "17O", "quadrupole_coupling_size_MHz": 7.23, "highest_NQR_line_MHz": 1.93}, "O6": {"Vzz_1e21_V_per_m2": -10.9, "asymmetry": 0.91, "isotope": "17O", "quadrupole_coupling_size_MHz": 6.77, "highest_NQR_line_MHz": 1.82}, "O7": {"Vzz_1e21_V_per_m2": -10.9, "asymmetry": 0.89, "isotope": "17O", "quadrupole_coupling_size_MHz": 6.72, "highest_NQR_line_MHz": 1.81}, "O8": {"Vzz_1e21_V_per_m2": 11.9, "asymmetry": 0.21, "isotope": "17O", "quadrupole_coupling_size_MHz": 7.35, "highest_NQR_line_MHz": 2.19}, "O9": {"Vzz_1e21_V_per_m2": -12.6, "asymmetry": 0.79, "isotope": "17O", "quadrupole_coupling_size_MHz": 7.77, "highest_NQR_line_MHz": 2.13}, "O10": {"Vzz_1e21_V_per_m2": -14.6, "asymmetry": 0.18, "isotope": "17O", "quadrupole_coupling_size_MHz": 9.06, "highest_NQR_line_MHz": 2.7}, "O11": {"Vzz_1e21_V_per_m2": -13.2, "asymmetry": 0.38, "isotope": "17O", "quadrupole_coupling_size_MHz": 8.18, "highest_NQR_line_MHz": 2.39}}}, "ground_state": {"method": "r²SCAN+rVV10", "program": "dft", "energy_above_hull_meV_per_atom": 159, "magnetic_order": "antiferromagnetic", "kind_of_order_is_decided_in_this_method": false}, "notes_on_the_results": {"notes": ["By Löwdin's projections, N1's p orbital along the axis of Vzz holds 1.54 electrons, and the two across it 1.16 each on average; N2's p orbital along the axis of Vzz holds 1.54 electrons, and the two across it 1.17 each on average. These counts move charge from anions to cations, so they compare only between sites with like neighbours, and to about 0.03 electron. In our tests such counts followed large changes of a gradient, but not always those of about 10%.", "Where the asymmetry is near 1, Vzz's sign and axis say little.", "The remaining notes are on the crystal's structure and ground state.", "The crystal's relaxation moved far from the starting structure.", "Its volume ends 6% smaller than in the measured structure from which it began. The calculation leaves out thermal and zero-point expansion.", "The magnetic order is undecided, since the lowest states are too close to rank with confidence."]}, "run_times": {"this_property": ["r²SCAN+rVV10 single point with electric field gradients (78 atoms, 54 k-points, spin-polarised): 5.1 min on 16 vCPUs (AMD EPYC).", "r²SCAN+rVV10 single point (78 atoms, 54 k-points, spin-polarised): 7.0 min on 16 vCPUs (AMD EPYC).", "Together these used 3.2 vCPU-hours."]}}